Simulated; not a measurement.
{"formula": "LaMnRhP2", "space_group": "I-4m2", "property": "electric field gradients and quadrupole couplings", "method": {"name": "r²SCAN", "program": "dft", "known_error": "In our tests on 74 crystals, none a known magnet or with a U, 83 quadrupole couplings lay typically 10% from the measured ones, but small ones can be far off, and in four salts with nearly degenerate d orbitals Fe's Mössbauer splittings were mostly 1.6 to 3 times too large."}, "notes": ["The gradients are for atoms at rest. Vzz is the tensor's principal value of largest size. A coupling is the size of eQVzz/h, for the isotope's tabulated quadrupole moment Q (Stone, IAEA, INDC(NDS)-0833, 2021).", "The remaining notes are on the crystal's structure and ground state.", "r²SCAN can give a metal moments that are too large, or that the real one lacks, and can choose the wrong order."], "caution": "Some of these results are doubtful; see the notes after them.", "values": {"sites": {"La": {"Vzz_1e21_V_per_m2": -1.87, "asymmetry": 0.9, "isotope": "139La", "quadrupole_coupling_size_MHz": 9.32, "highest_NQR_line_MHz": 1.82}, "Mn": {"Vzz_1e21_V_per_m2": 1.9, "asymmetry": 0.07, "isotope": "55Mn", "quadrupole_coupling_size_MHz": 15.2, "highest_NQR_line_MHz": 4.55}, "Rh": {"Vzz_1e21_V_per_m2": 4.64, "asymmetry": 0.2}, "P": {"Vzz_1e21_V_per_m2": -3.45, "asymmetry": 0.65}}}, "structure": {"cell": {"a": 3.95, "c": 11.455}, "sites": [["La", "2a", 0, 0, 0], ["Mn", "2c", 0, 0.5, 0.25], ["Rh", "2d", 0, 0.5, 0.75], ["P", "4e", 0, 0, 0.3659]], "relaxed_in": "r²SCAN", "starting_structure": "a calculated one from the Alexandria database"}, "ground_state": {"method": "r²SCAN", "program": "dft", "energy_above_hull_meV_per_atom": 70, "magnetic_order": "antiferromagnetic"}, "notes_on_the_results": {"notes": ["Among the atoms of Mn, Vzz lies along 2 different directions.", "By Löwdin's projections, Mn's d orbitals hold 5.68 electrons, and dxy + dx²−y² − (dxz + dyz)/2 − dz² is −0.02, with z along the axis of Vzz. These counts move charge from anions to cations, so they compare only between sites with like neighbours, and to about 0.03 electron. A positive imbalance makes Vzz more positive, but uneven p orbitals, which aren't counted, often outweigh it.", "At La, Rh and P, a coarser mesh of k-points may change the gradient by up to a quarter, or by 0.04 × 10²¹ V/m² where it is small.", "The gradients are those of the magnetic state, whose order, uneven filling of the orbitals or slight distortion can give a site a gradient or an asymmetry that the structure's symmetry forbids. Where it makes a site's atoms differ, the largest is given. Vzz runs from −1.87 to −1.04 at La, from +4.11 to +4.64 at Rh and from −3.45 to −3.07 at P. An NQR line leaves out the hyperfine field of that order, which would split it.", "Where the asymmetry is near 1, Vzz's sign and axis say little.", "The remaining notes are on the crystal's structure and ground state.", "In its magnetic order, a distortion shifts atoms by up to 0.06 Å, which is averaged out in the structure that is given."]}, "run_times": {"this_property": ["r²SCAN single point with electric field gradients, 2 runs (20 atoms, spin-polarised): 2.6 min (288 k-points) and 12 min (640 k-points) on 16 vCPUs (AMD EPYC).", "r²SCAN single point (20 atoms, 576 k-points, spin-polarised): 6.3 min on 16 vCPUs (AMD EPYC).", "Together these used 5.5 vCPU-hours."]}}